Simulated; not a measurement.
{"formula": "BaRhBiAs", "space_group": "P4/nmm", "property": "relaxed structure and formation energy", "method": {"name": "r²SCAN+rVV10", "program": "dft"}, "notes": ["A learned potential took the relaxation's first steps, and DFT finished it. No distortion of lower symmetry was looked for, except any that an order of spins or orbitals brings, so the crystal may be unstable against one.", "The values with spin–orbit coupling rest on a further run, with no atom moved and the spins started along c. All the others leave it out.", "The hull is built from a list of measured and predicted phases of these elements, in the same method. Most of those were relaxed by a learned potential and then loosely by DFT, which in a few left the potential's cell as it was.", "In our tests the cohesive energies of 22 transition metals missed by 0.4 eV per atom on average, and a compound carries its elements' errors in proportion.", "Without spin–orbit coupling, which lowers free atoms of Tl, Pb, Bi and Po, the cohesive energy is too high.", "The states at the Fermi level are averaged over about 0.1 eV.", "The formation energy is relative to bcc Ba, fcc Rh, rhombohedral Bi and grey As.", "Our list of phases has no other structure of this formula, so none was compared.", "The magnetic orders were compared without spin–orbit coupling, which is strong on Rh, and can change which is lowest."], "caution": "Some of these results are doubtful; see the notes after them.", "values": {"formation_energy_eV_per_atom": -0.807, "energy_above_hull_meV_per_atom": 87, "cohesive_energy_eV_per_atom": 4.22, "band_gap_eV": 0.0, "states_at_fermi_level_per_eV_per_atom": 0.62, "unenhanced_sommerfeld_coefficient_mJ_per_K2_per_mol_of_atoms": 1.46, "density_g_per_cm3": 7.94, "volume_Å3_per_atom": 27.42, "magnetic_order": "ferromagnetic", "kind_of_order_is_decided_in_this_method": false, "net_moment_μB_per_formula_unit": 0.49, "formation_energy_with_spin_orbit_eV_per_atom": -0.805, "band_gap_with_spin_orbit_eV": 0.0, "states_at_fermi_level_with_spin_orbit_per_eV_per_atom": 0.76, "dimensions_of_bonding": 3, "is_polar": false, "nearest_neighbours_Å": {"Rh–As": 2.49, "Bi–Bi": 3.09, "Ba–As": 3.48}, "neighbours": {"Ba": "4 As at 3.48 Å, 4 Rh at 3.54 Å and 4 Bi at 3.68 Å [1 more As at 3.99 Å]", "Rh": "4 As at 2.49 Å and 4 Rh at 3.09 Å [RhAs₄ tetrahedron, angles 103 to 123°]", "Bi": "4 Bi at 3.09 Å and 4 Ba at 3.68 Å", "As": "4 Rh at 2.49 Å and 4 Ba at 3.48 Å"}, "lowest_mixture_of_other_formulas": [{"formula": "BaRh2As2", "space_group": "I4/mmm", "share_of_atoms": 0.625, "formation_energy_eV_per_atom": -0.94, "structure_is_from": "the Materials Project"}, {"formula": "BaBi2", "space_group": "P2_1/m", "share_of_atoms": 0.375, "formation_energy_eV_per_atom": -0.817, "structure_is_by_analogy": true}], "energy_above_that_mixture_meV_per_atom": 87}, "structure": {"origin_choice": 2, "cell": {"a": 4.365, "c": 11.509}, "sites": [["Ba", "2c", 0.25, 0.25, 0.2427], ["Rh", "2a", 0.75, 0.25, 0], ["Bi", "2b", 0.75, 0.25, 0.5], ["As", "2c", 0.25, 0.25, 0.8962]], "relaxed_in": "r²SCAN+rVV10", "before_relaxation": {"source": "a calculated one from the Alexandria database", "space_group": "P4/nmm", "origin_choice": 2, "cell": {"a": 4.445, "c": 11.585}, "sites": [["Ba", "2c", 0.25, 0.25, 0.2415], ["Rh", "2a", 0.75, 0.25, 0], ["Bi", "2b", 0.75, 0.25, 0.5], ["As", "2c", 0.25, 0.25, 0.8989]]}}, "notes_on_the_results": {"notes": ["Through its 4 As, Ba shares edges with 4 Ba and 4 Rh, and corners with 4 Ba (Ba–As–Ba 125°) and 8 Rh. Through its 4 As, Rh shares edges with 4 Ba and 4 Rh, and corners with 8 Ba and 4 Rh (Rh–As–Rh 123°). That count leaves out Bi.", "The magnetic order is undecided, since the lowest states are too close to rank with confidence. DFT often gives a metal weak moments that the real one lacks, so this one's may not be real."], "on_the_method": {"known_error": "On compounds with a large volume per atom in our tests, it missed measured formation enthalpies by 0.06 eV per atom and volumes by 1.7% on average. Its competing phases and elements may have used any of our builds. Put on one zero, their energies agreed within 0.13 meV per atom in nine of ten, but about one magnetic run in fifty ended in another state."}}, "run_times": {"relaxation_and_ground_state": ["The learned potential PET-MAD, first guess at the structure, which DFT may not use (8 atoms): 13 s on 4 vCPUs (AMD EPYC).", "r²SCAN+rVV10 single point, 3 runs (8 atoms): from 7 s (144 k-points, light settings) to 17 s (144 k-points, spin-polarised, light settings) on 4 vCPUs (AMD EPYC), summing to 37 s.", "r²SCAN+rVV10 single point, 9 runs (spin-polarised): from 10 s (16 atoms, 72 k-points, light settings) to 22 s (16 atoms, 256 k-points) on 16 vCPUs (AMD EPYC), summing to 2.2 min.", "r²SCAN+rVV10 relaxation (8 atoms, 196 k-points, spin-polarised, 7 steps): 21 s on 16 vCPUs (AMD EPYC).", "r²SCAN+rVV10 single point (8 atoms, 144 k-points, spin-polarised, light settings): 95 s on 4 vCPUs (AMD EPYC).", "r²SCAN+rVV10 single point with band energies (8 atoms, 512 k-points, bands at 121 k-points, spin-polarised): 28 s on 16 vCPUs (AMD EPYC).", "r²SCAN+rVV10 single point with density of states (8 atoms, 147 k-points, 1,176-point k-mesh for the density of states, spin-polarised): 12 s on 16 vCPUs (AMD EPYC).", "r²SCAN+rVV10+SOC single point with density of states (8 atoms, 147 k-points, 1,176-point k-mesh for the density of states): 66 s on 16 vCPUs (AMD EPYC).", "Together these used 78 vCPU-minutes."]}}